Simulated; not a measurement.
{"series": "CF2O*, on the clean faces of conductors", "what_changes": "the face", "about": "These values are gathered from the members' own records, and the series may have further members that aren't given here. A pair of members is compared in the methods that have both. The methods disagree on it if two put it in opposite orders, each by more than any stated margin, and it's otherwise too close to tell if one is within that margin. Signs are counted likewise. A percentage is null where the mean size is within the margin. Agreement between methods doesn't show that they're right.", "quantities": [{"quantity": "the energy of CF2O(g) → CF2O*, in eV", "methods_and_checks": ["Plane-wave PAW DFT. rev-vdW-DF2 made the structures and vibrations, from starts that learned potentials proposed, and r²SCAN+rVV10, optB88-vdW and RPBE are single points on those structures. optB88-vdW is close kin to rev-vdW-DF2, so their agreement shows little, and RPBE has no dispersion, so it binds large fragments too weakly. A star marks what is adsorbed. Each fragment is alone in its cell on a clean face, where a film that grows is crowded and rough. Energies are electronic, with no zero-point energy unless they say so. Against 9 binding energies of H, O and small molecules on Ru, Rh and Ir, derived from measurements, the mean absolute error was 0.33 eV (29% of the mean size) in rev-vdW-DF2, 0.49 (43%) in r²SCAN+rVV10, 0.33 (29%) in optB88-vdW and 0.29 (25%) in RPBE. In rev-vdW-DF2, all of them were too strong. RPBE's error is mostly that of NH₃ and two alkanes, which it binds too weakly or not at all. In rev-vdW-DF2, 7 differences between them of over 0.2 eV (0.61 on average) were 25% off, and 100% had the right sign. So rev-vdW-DF2 missed our pass mark (0.2 eV and 25%, with differences under 50% off and 85% right in sign). Trends between faces are barely tested. No measured case had a halogen, a precursor or a large ligand, or was on Mo or a compound."], "members": [{"member": "Co(0001)", "rev-vdW-DF2": -0.51, "r²SCAN+rVV10": -0.6, "optB88-vdW": -0.56, "RPBE": 0.41}, {"member": "Cu(111)", "rev-vdW-DF2": -0.17, "r²SCAN+rVV10": -0.25, "optB88-vdW": -0.23, "RPBE": 0.1}, {"member": "Ir(100)", "rev-vdW-DF2": -0.66, "r²SCAN+rVV10": -0.89, "optB88-vdW": -0.69, "RPBE": 0.13}, {"member": "Ir(111)", "rev-vdW-DF2": -0.48, "r²SCAN+rVV10": -0.77, "optB88-vdW": -0.49, "RPBE": 0.44}, {"member": "Ir(211)", "rev-vdW-DF2": -1.09, "r²SCAN+rVV10": -1.32, "optB88-vdW": -1.11, "RPBE": -0.43}, {"member": "Mo(110)", "note": "In DFT 4 of its 5 starts didn't stay whole, and the lowest of those became CFO* + F*, so this minimum may be a high and short-lived one, whose energy is no guide to how strongly the face binds it.", "rev-vdW-DF2": -1.42, "r²SCAN+rVV10": -1.67, "optB88-vdW": -1.48, "RPBE": -0.5}, {"member": "Pt(111)", "rev-vdW-DF2": -0.2, "r²SCAN+rVV10": -0.31, "optB88-vdW": -0.27, "RPBE": 0.12}, {"member": "Rh(100)", "note": "In DFT 1 of its 3 starts didn't stay whole, and the lowest of those became CFO* + F*, so this minimum may be a high and short-lived one, whose energy is no guide to how strongly the face binds it.", "rev-vdW-DF2": -0.75, "r²SCAN+rVV10": -1.1, "optB88-vdW": -0.8, "RPBE": 0.16}, {"member": "Rh(111)", "rev-vdW-DF2": -0.57, "r²SCAN+rVV10": -0.88, "optB88-vdW": -0.61, "RPBE": 0.31}, {"member": "Rh(211)", "note": "In DFT 1 of its 5 starts didn't stay whole, and the lowest of those became CFO* + F*, so this minimum may be a high and short-lived one, whose energy is no guide to how strongly the face binds it.", "rev-vdW-DF2": -0.87, "r²SCAN+rVV10": -1.16, "optB88-vdW": -0.91, "RPBE": -0.04}, {"member": "Ru(0001)", "note": "In DFT 1 of its 5 starts didn't stay whole, and the lowest of those became CFO* + F*, so this minimum may be a high and short-lived one, whose energy is no guide to how strongly the face binds it.", "rev-vdW-DF2": -0.88, "r²SCAN+rVV10": -1.12, "optB88-vdW": -0.91, "RPBE": 0.01}, {"member": "W(110)", "note": "In DFT 1 of its 3 starts didn't stay whole, and the lowest of those became CFO* + F*, so this minimum may be a high and short-lived one, whose energy is no guide to how strongly the face binds it.", "rev-vdW-DF2": -1.32, "r²SCAN+rVV10": -1.62, "optB88-vdW": -1.35, "RPBE": -0.39}], "agreement": {"margin": 0.05, "all methods but RPBE": {"on_each_member's_sign": {"agree": 12, "disagree": 0}, "on_each_pair's_order": {"agree": 59, "disagree": 1, "too_close_to_tell": 6}}, "all methods": {"on_each_member's_sign": {"agree": 3, "disagree": 7, "too_close_to_tell": 2}, "on_each_pair's_order": {"agree": 47, "disagree": 8, "too_close_to_tell": 11}}, "r²SCAN+rVV10 against rev-vdW-DF2": {"on_each_member's_sign": {"agree": 12, "disagree": 0}, "on_each_pair's_order": {"agree": 60, "disagree": 0, "too_close_to_tell": 6}, "mean_difference": -0.231, "mean_absolute_difference_as_percent_of_the_mean_size": 31.1, "mean_absolute_difference_in_changes_between_members_as_percent_of_their_mean_size": 21.9}, "optB88-vdW against rev-vdW-DF2": {"on_each_member's_sign": {"agree": 12, "disagree": 0}, "on_each_pair's_order": {"agree": 62, "disagree": 0, "too_close_to_tell": 4}, "mean_difference": -0.0408, "mean_absolute_difference_as_percent_of_the_mean_size": 5.5, "mean_absolute_difference_in_changes_between_members_as_percent_of_their_mean_size": 4.5}, "RPBE against rev-vdW-DF2": {"on_each_member's_sign": {"agree": 3, "disagree": 7, "too_close_to_tell": 2}, "on_each_pair's_order": {"agree": 51, "disagree": 7, "too_close_to_tell": 8}, "mean_difference": 0.77, "mean_absolute_difference_as_percent_of_the_mean_size": 103.6, "mean_absolute_difference_in_changes_between_members_as_percent_of_their_mean_size": 49.7}}}]}